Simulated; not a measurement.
{"formula": "MnAl", "space_group": "P4/nmm", "property": "optical response and colour of a metal", "method": {"name": "r²SCAN", "program": "dft", "known_error": "In our tests on 21 metals, its reflectance near 633 nm missed the measured one by 4 percentage points in the median, but by 19 to 28 in copper, TiN and AuAl₂, and in an earlier test by 38 in VN."}, "notes": ["The spectrum is that of independent particles, without local fields or spin–orbit coupling. The free electrons' damping isn't calculated, but taken as 0.1 eV. The transitions between bands are smeared by 0.1 eV, and their lifetimes, which would smooth peaks and dips, are left out.", "A reflectance is a flat surface's at normal incidence, and the colour is that of its mirror reflection in daylight. They and ε are means over polarisations. The film is free-standing and has that mean ε, and the sunlight is AM1.5G. The sphere is far smaller than the wavelength, and a value for a range is a mean over photon energy.", "These are the figures of the magnetic order that is given, and can change much with that order. The plasma energy and colour can be far off if the moments are false. Its magnetic order, with its orbitals, has less symmetry than the structure, and so adds to any difference between polarisations. Domains, or warmth, would average that part out.", "The lowest plasmon is taken as the first energy at which ε₁ rises through zero with an ε₂ under 2, or under 5 if that zero is sharp. The strongest peak of energy loss can lie far higher. Over 8 eV ε₁ often grazes zero, so the plasmon can be many eV wide, and another zero could have counted. Its energy hasn't been tested against measurement.", "The remaining notes are on the crystal's structure and ground state.", "r²SCAN can give a metal moments that are too large, or that the real one lacks, and can choose the wrong order.", "r²SCAN's large moments on Mn made several metals' volumes over 5% too large in our tests."], "caution": "The crystal's structure or ground state is in some doubt; see the notes after the results.", "values": {"unscreened_plasma_energy_of_free_electrons_eV": 4.08, "polarisation_of_plasmon_and_onset": "across c", "lowest_plasmon_eV": 17.27, "interband_onset_eV": null, "reflectance_percent": {"450 nm": 48, "550 nm": 52, "633 nm": 58, "650 nm": 59}, "permittivity_at_633_nm": {"ε1": -4.7, "ε2": 17}, "interband_ε2": {"0.5 eV": 63, "0.75 eV": 60, "1 eV": 53, "1.25 eV": 39, "1.5 eV": 31, "2 eV": 17, "3 eV": 16, "5 eV": 11}, "plasmonic_quality_−ε1/ε2_at_633_nm": 0.27, "colour_CIELAB": {"L*": 78, "a*": 3, "b*": 4, "C*": 5}, "sunlight_absorbed_by_an_opaque_piece_percent": 39, "daylight_through_a_10_nm_film_percent": 28, "width_of_hyperbolic_range_eV": null, "absorption_of_a_small_sphere_in_water_um2_per_um3": {"400 to 700 nm": 15, "700 to 1350 nm": 4.1}, "mean_interband_ε2_from_800_to_2500_nm": 49}, "structure": {"origin_choice": 2, "cell": {"a": 3.153, "c": 5.702}, "sites": [["Mn", "2c", 0.25, 0.25, 0.1204], ["Al", "2c", 0.25, 0.25, 0.6392]], "relaxed_in": "r²SCAN", "starting_structure": "a calculated one from the Alexandria database"}, "ground_state": {"method": "r²SCAN", "program": "dft", "energy_above_hull_meV_per_atom": 169, "magnetic_order": "antiferromagnetic"}, "notes_on_the_results": {"notes": ["The free electrons' plasma energy is 4.08 eV (4.5 across c and 2.9 along c). The plasmon is given for light polarised across c, where the crystal conducts best. That polarisation's ε₁ first rises through zero at 2.57 eV, but with an ε₂ of 15 that is too damped to count as a plasmon. The lowest zero that is sharp, or has little loss, is the plasmon at 17.27 eV.", "For light polarised across c, the ε₂ of the transitions between bands is already over 1 at 0.3 eV, the lowest energy that is looked at, so no onset is given. A clear window, in which it stays under 1 just above the plasmon, is looked for only where the plasmon lies under 5 eV.", "At 633 nm, by axis, ε is −6.6 + 18i across c and −0.69 + 16i along c. Depending on the polarisation, the reflectance runs from 51 to 66%, a contrast of 15 points.", "The absorption of a small sphere of it in water has no strong, clear peak between 0.5 and 5 eV, but rises to 50 μm² per μm³ by 5 eV. The sphere's plasmon needs ε₁ near −3.5 and a small ε₂.", "From 2.84 eV to 4.56 eV, ε₁ is negative for one polarisation and positive for another, and that is the widest of several such stretches. But to count as hyperbolic it has to be larger in size than ε₂ in both, and no such range is 0.05 eV wide. Within that stretch it comes nearest at 4.08 eV, where ε is −2.3 + 12i across c and 2.4 + 14i along c.", "The order of its spins splits polarisations that the structure makes alike, so its contrast between polarisations and any hyperbolic range may owe something to that order, and aren't given as values.", "The remaining notes are on the crystal's structure and ground state.", "The crystal lies 169 meV per atom above another structure of this formula, one from the Materials Project in space group P4/mmm.", "In its magnetic order, a distortion strains the crystal by up to 1.3% and shifts atoms by up to 0.05 Å, which is averaged out in the structure that is given."]}, "run_times": {"this_property": ["r²SCAN single point with independent-particle optics (8 atoms, 792 k-points, 396-point k-mesh for the optics, 94 bands, k·p interpolation between the k-points, spin-polarised): 79 s on 16 vCPUs (Intel Xeon)."]}}